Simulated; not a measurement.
{"material": "amorphous Nb₀.₆Dy₀.₄O₂.₁ on 4H-SiC", "family": "amorphous insulators on GaN and silicon carbide", "design": {"channel": "4H-SiC", "host": "Nb", "guest": "Dy", "share": 0.4, "nitrogen": 0}, "what": "one periodic stack of amorphous Nb₀.₆Dy₀.₄O₂.₁ and 4H-SiC(0001), with two interfaces", "formula": "Dy12Nb18C120H24O75Si120", "method": "Quenched from the melt with the learned potential PET-MAD, and partly relaxed in r²SCAN (our DFT code) with the channel's inner planes held. The barriers use this stack's line-up, HSE06 edges for the channel, and dielectric-dependent PBE0 edges for the vibrating glass. The channel is two mirrored halves, whose backs are capped with hydrogen and face each other across a gap.", "check_against_measurements": {"summary": "Barriers for holes were compared with 18 photoemission values from three groups, mostly of simple oxides on GaN. A change of insulator within one group's values was 0.63 eV off, against 1.03 eV for predicting no change, but among the metal oxides alone it was hardly better than predicting no change. Barriers for electrons failed the same check (1.6 eV off, no better than no change), and oxynitrides, the interface's own dipole and the other properties are unchecked.", "properties": {"barrier for holes": {"bar": "missed, with an error in a change of 0.63 eV, where 0.5 was allowed and predicting no change gives 1.03", "least_change_taken_as_resolved": "0.65 eV"}}, "failed": {"barrier for electrons": "an error in a change of 1.63 eV, against a bar of 0.50 and 1.60 for predicting no change"}}, "known_limit": "Against 12 measured cases on GaN and SiC, ten of this method's conduction edges were within about 0.8 eV, as often high as low. MgO's was about 3 eV too low, and that of an oxide of Al and Ti 1.5 eV too high. So a change in the barrier for electrons between insulators was no better than predicting none. Where our DFT code holds a lanthanide's 4f shell in the core, it uses pslibrary's PAW files with an added f projector. That projector was set by agreement with VASP, so a repeat in VASP isn't wholly independent.", "caveats": ["The learned potential treated Dy as Y. DFT has Dy with its 4f shell in the core, so the edges leave out any 4f levels.", "By our own rule, a cell is partly crystallised if its cations' strongest Bragg peak is over half a perfect crystal's. Glassy ones have 0.15 to 0.4 of it, and some lie between.", "The hybrid's gaps of these glasses can miss those of real films by about 2 eV either way. Silica's is 9.9 eV against a measured 8.9 (Afanas'ev and Stesmans, 2000), and MgO's barriers on GaN are 2.3 eV for holes and 0.1 for electrons, against a measured 1.2 and 2.8 (Supardan and colleagues, 2019)."], "quench_ps": 13.8, "partly_crystallised": false, "strongest_bragg_peak_of_the_cations": 0.278, "barriers_ev": {"electrons": 0.065, "holes": 2.006}, "r2scan_gap_at_one_k_point_ev": 1.869, "largest_force_left_ev_angstrom": 0.312, "structure_from_learned_potential": {"lattice_angstrom": [[9.228, 5.328, 0.0], [-9.228, 5.328, 0.0], [0.0, 0.0, 47.009]], "sites_fractional": [["Si", 0.999, 0.5034, 0.5832], ["Si", 0.1678, 0.8382, 0.5835], ["Si", 0.0015, 0.0056, 0.5823], ["Si", 0.1635, 0.3374, 0.5837], ["Si", 0.3383, 0.6745, 0.5848], ["Si", 0.3318, 0.169, 0.5823], ["Si", 0.4999, 0.5086, 0.5827], ["Si", 0.6746, 0.8385, 0.5832], ["Si", 0.4995, 0.008, 0.5831], ["Si", 0.6654, 0.3411, 0.5829], ["Si", 0.8348, 0.6708, 0.5828], ["Si", 0.8328, 0.1712, 0.5829], ["C", 0.1684, 0.6704, 0.5709], ["C", 0.3325, 0.0031, 0.5692], ["C", 0.1677, 0.1731, 0.5698], ["C", 0.3306, 0.5047, 0.5704], ["C", 0.5046, 0.8399, 0.5709], ["C", 0.4982, 0.3378, 0.5697], ["C", 0.6693, 0.6711, 0.5693], ["C", 0.8351, 0.0061, 0.5693], ["C", 0.6668, 0.1733, 0.5703], ["C", 0.834, 0.5041, 0.5696], ["C", 0.0013, 0.837, 0.5697], ["C", 0.9989, 0.3372, 0.5697], ["Si", 0.1671, 0.6672, 0.53], ["Si", 0.333, 0.0002, 0.5293], ["Si", 0.1669, 0.1682, 0.5295], ["Si", 0.3323, 0.5008, 0.5299], ["Si", 0.5007, 0.8342, 0.53], ["Si", 0.4996, 0.334, 0.5295], ["Si", 0.6673, 0.6675, 0.5293], ["Si", 0.8333, 0.001, 0.5293], ["Si", 0.6667, 0.1677, 0.5296], ["Si", 0.8335, 0.5006, 0.5294], ["Si", 0.0002, 0.8337, 0.5295], ["Si", 0.9999, 0.334, 0.5295], ["C", 0.1667, 0.5, 0.5161], ["C", 0.3333, 0.8333, 0.5161], ["C", 0.1667, 1.0, 0.5161], ["C", 0.3333, 0.3333, 0.5161], ["C", 0.5, 0.6667, 0.5161], ["C", 0.5, 0.1667, 0.5161], ["C", 0.6667, 0.5, 0.5161], ["C", 0.8333, 0.8333, 0.5161], ["C", 0.6667, 1.0, 0.5161], ["C", 0.8333, 0.3333, 0.5161], ["C", 0.0, 0.6667, 0.5161], ["C", 0.0, 0.1667, 0.5161], ["Si", 0.1667, 0.5, 0.4758], ["Si", 0.3333, 0.8333, 0.4758], ["Si", 0.1667, 1.0, 0.4758], ["Si", 0.3333, 0.3333, 0.4758], ["Si", 0.5, 0.6667, 0.4758], ["Si", 0.5, 0.1667, 0.4758], ["Si", 0.6667, 0.5, 0.4758], ["Si", 0.8333, 0.8333, 0.4758], ["Si", 0.6667, 1.0, 0.4758], ["Si", 0.8333, 0.3333, 0.4758], ["Si", 0.0, 0.6667, 0.4758], ["Si", 0.0, 0.1667, 0.4758], ["C", 0.1667, 0.6667, 0.4624], ["C", 0.3333, 0.0, 0.4624], ["C", 0.1667, 0.1667, 0.4624], ["C", 0.3333, 0.5, 0.4624], ["C", 0.5, 0.8333, 0.4624], ["C", 0.5, 0.3333, 0.4624], ["C", 0.6667, 0.6667, 0.4624], ["C", 0.8333, 0.0, 0.4624], ["C", 0.6667, 0.1667, 0.4624], ["C", 0.8333, 0.5, 0.4624], ["C", 0.0, 0.8333, 0.4624], ["C", 0.0, 0.3333, 0.4624], ["Si", 0.1667, 0.6667, 0.4223], ["Si", 0.3333, 0.0, 0.4223], ["Si", 0.1667, 0.1667, 0.4223], ["Si", 0.3333, 0.5, 0.4223], ["Si", 0.5, 0.8333, 0.4223], ["Si", 0.5, 0.3333, 0.4223], ["Si", 0.6667, 0.6667, 0.4223], ["Si", 0.8333, 0.0, 0.4223], ["Si", 0.6667, 0.1667, 0.4223], ["Si", 0.8333, 0.5, 0.4223], ["Si", 0.0, 0.8333, 0.4223], ["Si", 0.0, 0.3333, 0.4223], ["C", 1.0, 0.5, 0.409], ["C", 0.1667, 0.8333, 0.409], ["C", 0.0, 0.0, 0.409], ["C", 0.1667, 0.3333, 0.409], ["C", 0.3333, 0.6667, 0.409], ["C", 0.3333, 0.1667, 0.409], ["C", 0.5, 0.5, 0.409], ["C", 0.6667, 0.8333, 0.409], ["C", 0.5, 1.0, 0.409], ["C", 0.6667, 0.3333, 0.409], ["C", 0.8333, 0.6667, 0.409], ["C", 0.8333, 0.1667, 0.409], ["Si", 1.0, 0.5, 0.3687], ["Si", 0.1667, 0.8333, 0.3687], ["Si", 0.0, 0.0, 0.3687], ["Si", 0.1667, 0.3333, 0.3687], ["Si", 0.3333, 0.6667, 0.3687], ["Si", 0.3333, 0.1667, 0.3687], ["Si", 0.5, 0.5, 0.3687], ["Si", 0.6667, 0.8333, 0.3687], ["Si", 0.5, 1.0, 0.3687], ["Si", 0.6667, 0.3333, 0.3687], ["Si", 0.8333, 0.6667, 0.3687], ["Si", 0.8333, 0.1667, 0.3687], ["C", 0.1667, 0.6667, 0.3553], ["C", 0.3333, 0.0, 0.3553], ["C", 0.1667, 0.1667, 0.3553], ["C", 0.3333, 0.5, 0.3553], ["C", 0.5, 0.8333, 0.3553], ["C", 0.5, 0.3333, 0.3553], ["C", 0.6667, 0.6667, 0.3553], ["C", 0.8333, 0.0, 0.3553], ["C", 0.6667, 0.1667, 0.3553], ["C", 0.8333, 0.5, 0.3553], ["C", 0.0, 0.8333, 0.3553], ["C", 0.0, 0.3333, 0.3553], ["H", 0.1667, 0.6667, 0.3325], ["H", 0.3333, 0.0, 0.3325], ["H", 0.1667, 0.1667, 0.3325], ["H", 0.3333, 0.5, 0.3325], ["H", 0.5, 0.8333, 0.3325], ["H", 0.5, 0.3333, 0.3325], ["H", 0.6667, 0.6667, 0.3325], ["H", 0.8333, 0.0, 0.3325], ["H", 0.6667, 0.1667, 0.3325], ["H", 0.8333, 0.5, 0.3325], ["H", 0.0, 0.8333, 0.3325], ["H", 0.0, 0.3333, 0.3325], ["Si", 0.0034, 0.5032, 0.9987], ["Si", 0.1664, 0.8335, 0.0013], ["Si", 0.9949, 0.0001, 0.9988], ["Si", 0.1676, 0.3345, 0.9981], ["Si", 0.3316, 0.6656, 0.9992], ["Si", 0.3351, 0.1662, 0.998], ["Si", 0.506, 0.4989, 0.999], ["Si", 0.6683, 0.8335, 0.0006], ["Si", 0.5004, 0.0012, 0.0007], ["Si", 0.6668, 0.3316, 0.9998], ["Si", 0.8357, 0.6674, 0.9994], ["Si", 0.8329, 0.1657, 0.0016], ["C", 0.1673, 0.6669, 0.0139], ["C", 0.3333, 0.0008, 0.0134], ["C", 0.1665, 0.1668, 0.0113], ["C", 0.3359, 0.4993, 0.0119], ["C", 0.4994, 0.8322, 0.0126], ["C", 0.4999, 0.3312, 0.0132], ["C", 0.6691, 0.6669, 0.0131], ["C", 0.8326, 0.9995, 0.0146], ["C", 0.6671, 0.1671, 0.0141], ["C", 0.8349, 0.5001, 0.0125], ["C", 0.9989, 0.8351, 0.0131], ["C", 0.0022, 0.3354, 0.0125], ["Si", 0.1667, 0.6665, 0.0536], ["Si", 0.3334, 0.0006, 0.0535], ["Si", 0.1668, 0.167, 0.0526], ["Si", 0.3337, 0.4995, 0.0528], ["Si", 0.4996, 0.8329, 0.0533], ["Si", 0.4996, 0.3327, 0.0532], ["Si", 0.6672, 0.6665, 0.0533], ["Si", 0.8334, 0.9997, 0.054], ["Si", 0.6666, 0.1669, 0.0538], ["Si", 0.8338, 0.5001, 0.0531], ["Si", 0.9993, 0.8337, 0.0533], ["Si", 0.0009, 0.3341, 0.0531], ["C", 0.1667, 0.5, 0.0668], ["C", 0.3333, 0.8333, 0.0668], ["C", 0.1667, 1.0, 0.0668], ["C", 0.3333, 0.3333, 0.0668], ["C", 0.5, 0.6667, 0.0668], ["C", 0.5, 0.1667, 0.0668], ["C", 0.6667, 0.5, 0.0668], ["C", 0.8333, 0.8333, 0.0668], ["C", 0.6667, 1.0, 0.0668], ["C", 0.8333, 0.3333, 0.0668], ["C", 0.0, 0.6667, 0.0668], ["C", 0.0, 0.1667, 0.0668], ["Si", 0.1667, 0.5, 0.1071], ["Si", 0.3333, 0.8333, 0.1071], ["Si", 0.1667, 1.0, 0.1071], ["Si", 0.3333, 0.3333, 0.1071], ["Si", 0.5, 0.6667, 0.1071], ["Si", 0.5, 0.1667, 0.1071], ["Si", 0.6667, 0.5, 0.1071], ["Si", 0.8333, 0.8333, 0.1071], ["Si", 0.6667, 1.0, 0.1071], ["Si", 0.8333, 0.3333, 0.1071], ["Si", 0.0, 0.6667, 0.1071], ["Si", 0.0, 0.1667, 0.1071], ["C", 0.1667, 0.6667, 0.1205], ["C", 0.3333, 0.0, 0.1205], ["C", 0.1667, 0.1667, 0.1205], ["C", 0.3333, 0.5, 0.1205], ["C", 0.5, 0.8333, 0.1205], ["C", 0.5, 0.3333, 0.1205], ["C", 0.6667, 0.6667, 0.1205], ["C", 0.8333, 0.0, 0.1205], ["C", 0.6667, 0.1667, 0.1205], ["C", 0.8333, 0.5, 0.1205], ["C", 0.0, 0.8333, 0.1205], ["C", 0.0, 0.3333, 0.1205], ["Si", 0.1667, 0.6667, 0.1607], ["Si", 0.3333, 0.0, 0.1607], ["Si", 0.1667, 0.1667, 0.1607], ["Si", 0.3333, 0.5, 0.1607], ["Si", 0.5, 0.8333, 0.1607], ["Si", 0.5, 0.3333, 0.1607], ["Si", 0.6667, 0.6667, 0.1607], ["Si", 0.8333, 0.0, 0.1607], ["Si", 0.6667, 0.1667, 0.1607], ["Si", 0.8333, 0.5, 0.1607], ["Si", 0.0, 0.8333, 0.1607], ["Si", 0.0, 0.3333, 0.1607], ["C", 1.0, 0.5, 0.174], ["C", 0.1667, 0.8333, 0.174], ["C", 0.0, 0.0, 0.174], ["C", 0.1667, 0.3333, 0.174], ["C", 0.3333, 0.6667, 0.174], ["C", 0.3333, 0.1667, 0.174], ["C", 0.5, 0.5, 0.174], ["C", 0.6667, 0.8333, 0.174], ["C", 0.5, 1.0, 0.174], ["C", 0.6667, 0.3333, 0.174], ["C", 0.8333, 0.6667, 0.174], ["C", 0.8333, 0.1667, 0.174], ["Si", 1.0, 0.5, 0.2142], ["Si", 0.1667, 0.8333, 0.2142], ["Si", 0.0, 0.0, 0.2142], ["Si", 0.1667, 0.3333, 0.2142], ["Si", 0.3333, 0.6667, 0.2142], ["Si", 0.3333, 0.1667, 0.2142], ["Si", 0.5, 0.5, 0.2142], ["Si", 0.6667, 0.8333, 0.2142], ["Si", 0.5, 1.0, 0.2142], ["Si", 0.6667, 0.3333, 0.2142], ["Si", 0.8333, 0.6667, 0.2142], ["Si", 0.8333, 0.1667, 0.2142], ["C", 0.1667, 0.6667, 0.2277], ["C", 0.3333, 0.0, 0.2277], ["C", 0.1667, 0.1667, 0.2277], ["C", 0.3333, 0.5, 0.2277], ["C", 0.5, 0.8333, 0.2277], ["C", 0.5, 0.3333, 0.2277], ["C", 0.6667, 0.6667, 0.2277], ["C", 0.8333, 0.0, 0.2277], ["C", 0.6667, 0.1667, 0.2277], ["C", 0.8333, 0.5, 0.2277], ["C", 0.0, 0.8333, 0.2277], ["C", 0.0, 0.3333, 0.2277], ["H", 0.1667, 0.6667, 0.2504], ["H", 0.3333, 0.0, 0.2504], ["H", 0.1667, 0.1667, 0.2504], ["H", 0.3333, 0.5, 0.2504], ["H", 0.5, 0.8333, 0.2504], ["H", 0.5, 0.3333, 0.2504], ["H", 0.6667, 0.6667, 0.2504], ["H", 0.8333, 0.0, 0.2504], ["H", 0.6667, 0.1667, 0.2504], ["H", 0.8333, 0.5, 0.2504], ["H", 0.0, 0.8333, 0.2504], ["H", 0.0, 0.3333, 0.2504], ["O", 0.0017, 0.0058, 0.6164], ["O", 0.3343, 0.5504, 0.9143], ["O", 0.9953, 0.1879, 0.7884], ["Nb", 0.3084, 0.0147, 0.6489], ["O", 0.5285, 0.1515, 0.8057], ["O", 0.7767, 0.8466, 0.7848], ["Dy", 0.5485, 0.8837, 0.643], ["O", 0.3706, 0.3931, 0.685], ["O", 0.8321, 0.3842, 0.8676], ["Nb", 0.1755, 0.5025, 0.9377], ["O", 0.6935, 0.1228, 0.9216], ["Nb", 0.0165, 0.3141, 0.8162], ["O", 0.6152, 0.6042, 0.9122], ["O", 0.3125, 0.6497, 0.9648], ["Nb", 0.1914, 0.8537, 0.7371], ["O", 0.6652, 0.6387, 0.7392], ["O", 0.26, 0.0366, 0.7224], ["O", 0.8276, 0.1524, 0.9671], ["O", 0.822, 0.2095, 0.7121], ["Dy", 0.0012, 0.9972, 0.773], ["O", 0.6703, 0.5221, 0.668], ["O", 0.6932, 0.8432, 0.6181], ["O", 0.861, 0.5666, 0.9164], ["O", 0.8388, 0.3557, 0.6633], ["O", 0.0275, 0.3951, 0.9083], ["O", 0.0211, 0.5172, 0.9638], ["Nb", 0.8086, 0.0355, 0.7098], ["O", 0.3872, 0.7664, 0.8772], ["Nb", 0.5059, 0.7008, 0.8939], ["O", 0.3512, 0.6932, 0.62], ["O", 0.312, 0.8361, 0.8277], ["O", 0.5198, 0.6353, 0.8591], ["O", 0.1397, 0.3312, 0.6193], ["O", 0.4961, 0.5201, 0.6166], ["O", 0.1021, 0.4618, 0.7407], ["O", 0.8447, 0.3292, 0.8127], ["Nb", 0.6188, 0.7509, 0.7623], ["O", 0.166, 0.3448, 0.9621], ["Dy", 0.4593, 0.359, 0.6459], ["Dy", 0.1646, 0.1147, 0.9308], ["O", 0.1419, 0.9967, 0.6665], ["O", 0.5746, 0.3257, 0.9162], ["O", 0.9914, 0.4999, 0.6188], ["O", 0.9653, 0.6559, 0.6654], ["O", 0.1518, 0.8268, 0.9668], ["O", 0.661, 0.3267, 0.965], ["O", 0.1881, 0.4813, 0.7964], ["O", 0.5634, 0.3502, 0.8495], ["O", 0.8429, 0.6624, 0.9639], ["O", 0.4138, 0.6305, 0.7323], ["Nb", 0.7866, 0.0035, 0.9399], ["O", 0.504, 0.0146, 0.9663], ["O", 0.1183, 0.5032, 0.8506], ["O", 0.279, 0.2443, 0.8929], ["Nb", 0.987, 0.2935, 0.6465], ["O", 0.2636, 0.3232, 0.7459], ["Dy", 0.1716, 0.6696, 0.6492], ["Nb", 0.6675, 0.5043, 0.9352], ["O", 0.3238, 0.8858, 0.7686], ["O", 0.6658, 0.3643, 0.6179], ["O", 0.3377, 0.1622, 0.9632], ["O", 0.9448, 0.0929, 0.9154], ["O", 0.8404, 0.6695, 0.6181], ["O", 0.9728, 0.1977, 0.8474], ["O", 0.7091, 0.8797, 0.6788], ["Nb", 0.0255, 0.7236, 0.9358], ["O", 0.4581, 0.6497, 0.7868], ["O", 0.6688, 0.9206, 0.7374], ["O", 0.3849, 0.0379, 0.9124], ["O", 0.4416, 0.169, 0.6686], ["O", 0.3538, 0.8741, 0.6647], ["Nb", 0.6686, 0.2603, 0.8357], ["O", 0.1765, 0.8448, 0.6186], ["O", 0.6806, 0.8434, 0.9658], ["O", 0.6641, 0.8791, 0.9084], ["Dy", 0.2054, 0.1859, 0.7045], ["O", 0.1091, 0.4598, 0.6709], ["Nb", 0.0142, 0.5371, 0.8787], ["Dy", 0.9798, 0.4704, 0.7063], ["O", 0.8384, 0.1786, 0.6182], ["O", 0.5344, 0.5005, 0.9649], ["Dy", 0.2727, 0.89, 0.8758], ["Dy", 0.5432, 0.5942, 0.7009], ["Nb", 0.5389, 0.148, 0.9354], ["O", 0.0767, 0.8867, 0.915], ["O", 0.3078, 0.0768, 0.8466], ["Dy", 0.3434, 0.6243, 0.8317], ["O", 0.9771, 0.0519, 0.7256], ["O", 0.1476, 0.6665, 0.9154], ["O", 0.4947, 0.0182, 0.618], ["O", 0.0209, 0.8152, 0.752], ["Dy", 0.9022, 0.8658, 0.6486], ["Nb", 0.3568, 0.2691, 0.8572], ["Nb", 0.8094, 0.5018, 0.6464], ["O", 0.6445, 0.1121, 0.8571], ["Dy", 0.851, 0.1897, 0.8844], ["O", 0.1885, 0.0192, 0.795], ["Nb", 0.3365, 0.9858, 0.8039], ["Nb", 0.2671, 0.4881, 0.7576], ["O", 0.1441, 0.7052, 0.7107], ["O", 0.3304, 0.161, 0.6175], ["O", 0.053, 0.7142, 0.8663], ["O", 0.9704, 0.1487, 0.6706], ["O", 0.9773, 0.0033, 0.964], ["O", 0.287, 0.3613, 0.8356]]}, "structure_after_r2scan": {"lattice_angstrom": [[9.228, 5.328, 0.0], [-9.228, 5.328, 0.0], [0.0, 0.0, 47.009]], "sites_fractional": [["Si", 0.9982, 0.4992, 0.5831], ["Si", 0.1661, 0.8327, 0.5834], ["Si", 0.0006, 0.002, 0.5821], ["Si", 0.1618, 0.3323, 0.5835], ["Si", 0.3375, 0.67, 0.5845], ["Si", 0.3304, 0.1637, 0.5825], ["Si", 0.4979, 0.5035, 0.5835], ["Si", 0.6735, 0.8354, 0.5829], ["Si", 0.4991, 0.0039, 0.5833], ["Si", 0.6647, 0.3362, 0.5829], ["Si", 0.834, 0.6663, 0.5835], ["Si", 0.8311, 0.167, 0.5819], ["C", 0.1675, 0.6664, 0.5709], ["C", 0.3316, 0.9988, 0.5694], ["C", 0.1674, 0.1692, 0.5697], ["C", 0.3299, 0.5007, 0.5706], ["C", 0.5035, 0.8364, 0.5708], ["C", 0.4972, 0.3337, 0.5702], ["C", 0.6679, 0.6669, 0.5699], ["C", 0.8343, 0.0024, 0.5689], ["C", 0.6652, 0.1692, 0.5699], ["C", 0.8332, 0.5006, 0.5698], ["C", 1.0, 0.833, 0.5699], ["C", 0.9982, 0.3339, 0.5694], ["Si", 0.1669, 0.6664, 0.5299], ["Si", 0.3328, 0.9995, 0.5294], ["Si", 0.1671, 0.1675, 0.5294], ["Si", 0.3322, 0.5, 0.5299], ["Si", 0.5007, 0.8337, 0.5299], ["Si", 0.4993, 0.3333, 0.5297], ["Si", 0.6671, 0.6666, 0.5296], ["Si", 0.8333, 0.0002, 0.5291], ["Si", 0.6661, 0.167, 0.5295], ["Si", 0.8333, 0.5002, 0.5295], ["Si", 0.9998, 0.8328, 0.5296], ["Si", 0.9999, 0.3336, 0.5293], ["C", 0.1667, 0.5, 0.5161], ["C", 0.3333, 0.8333, 0.5161], ["C", 0.1667, 1.0, 0.5161], ["C", 0.3333, 0.3333, 0.5161], ["C", 0.5, 0.6667, 0.5161], ["C", 0.5, 0.1667, 0.5161], ["C", 0.6667, 0.5, 0.5161], ["C", 0.8333, 0.8333, 0.5161], ["C", 0.6667, 1.0, 0.5161], ["C", 0.8333, 0.3333, 0.5161], ["C", 0.0, 0.6667, 0.5161], ["C", 0.0, 0.1667, 0.5161], ["Si", 0.1667, 0.5, 0.4758], ["Si", 0.3333, 0.8333, 0.4758], ["Si", 0.1667, 1.0, 0.4758], ["Si", 0.3333, 0.3333, 0.4758], ["Si", 0.5, 0.6667, 0.4758], ["Si", 0.5, 0.1667, 0.4758], ["Si", 0.6667, 0.5, 0.4758], ["Si", 0.8333, 0.8333, 0.4758], ["Si", 0.6667, 1.0, 0.4758], ["Si", 0.8333, 0.3333, 0.4758], ["Si", 0.0, 0.6667, 0.4758], ["Si", 0.0, 0.1667, 0.4758], ["C", 0.1667, 0.6667, 0.4624], ["C", 0.3333, 0.0, 0.4624], ["C", 0.1667, 0.1667, 0.4624], ["C", 0.3333, 0.5, 0.4624], ["C", 0.5, 0.8333, 0.4624], ["C", 0.5, 0.3333, 0.4624], ["C", 0.6667, 0.6667, 0.4624], ["C", 0.8333, 0.0, 0.4624], ["C", 0.6667, 0.1667, 0.4624], ["C", 0.8333, 0.5, 0.4624], ["C", 0.0, 0.8333, 0.4624], ["C", 0.0, 0.3333, 0.4624], ["Si", 0.1667, 0.6667, 0.4223], ["Si", 0.3333, 0.0, 0.4223], ["Si", 0.1667, 0.1667, 0.4223], ["Si", 0.3333, 0.5, 0.4223], ["Si", 0.5, 0.8333, 0.4223], ["Si", 0.5, 0.3333, 0.4223], ["Si", 0.6667, 0.6667, 0.4223], ["Si", 0.8333, 0.0, 0.4223], ["Si", 0.6667, 0.1667, 0.4223], ["Si", 0.8333, 0.5, 0.4223], ["Si", 0.0, 0.8333, 0.4223], ["Si", 0.0, 0.3333, 0.4223], ["C", 1.0, 0.5, 0.409], ["C", 0.1667, 0.8333, 0.409], ["C", 0.0, 0.0, 0.409], ["C", 0.1667, 0.3333, 0.409], ["C", 0.3333, 0.6667, 0.409], ["C", 0.3333, 0.1667, 0.409], ["C", 0.5, 0.5, 0.409], ["C", 0.6667, 0.8333, 0.409], ["C", 0.5, 1.0, 0.409], ["C", 0.6667, 0.3333, 0.409], ["C", 0.8333, 0.6667, 0.409], ["C", 0.8333, 0.1667, 0.409], ["Si", 1.0, 0.5, 0.3687], ["Si", 0.1667, 0.8333, 0.3687], ["Si", 0.0, 0.0, 0.3687], ["Si", 0.1667, 0.3333, 0.3687], ["Si", 0.3333, 0.6667, 0.3687], ["Si", 0.3333, 0.1667, 0.3687], ["Si", 0.5, 0.5, 0.3687], ["Si", 0.6667, 0.8333, 0.3687], ["Si", 0.5, 1.0, 0.3687], ["Si", 0.6667, 0.3333, 0.3687], ["Si", 0.8333, 0.6667, 0.3687], ["Si", 0.8333, 0.1667, 0.3687], ["C", 0.1667, 0.6667, 0.3553], ["C", 0.3333, 0.0, 0.3553], ["C", 0.1667, 0.1667, 0.3553], ["C", 0.3333, 0.5, 0.3553], ["C", 0.5, 0.8333, 0.3553], ["C", 0.5, 0.3333, 0.3553], ["C", 0.6667, 0.6667, 0.3553], ["C", 0.8333, 0.0, 0.3553], ["C", 0.6667, 0.1667, 0.3553], ["C", 0.8333, 0.5, 0.3553], ["C", 0.0, 0.8333, 0.3553], ["C", 0.0, 0.3333, 0.3553], ["H", 0.1667, 0.6667, 0.3325], ["H", 0.3333, 0.0, 0.3325], ["H", 0.1667, 0.1667, 0.3325], ["H", 0.3333, 0.5, 0.3325], ["H", 0.5, 0.8333, 0.3325], ["H", 0.5, 0.3333, 0.3325], ["H", 0.6667, 0.6667, 0.3325], ["H", 0.8333, 0.0, 0.3325], ["H", 0.6667, 0.1667, 0.3325], ["H", 0.8333, 0.5, 0.3325], ["H", 0.0, 0.8333, 0.3325], ["H", 0.0, 0.3333, 0.3325], ["Si", 0.003, 0.5012, 0.9986], ["Si", 0.1653, 0.8317, 0.0008], ["Si", 0.9957, 0.9963, 1.0], ["Si", 0.1674, 0.3329, 0.9985], ["Si", 0.331, 0.6633, 0.9992], ["Si", 0.3346, 0.1646, 0.9987], ["Si", 0.5043, 0.4969, 0.9997], ["Si", 0.6672, 0.8304, 0.0008], ["Si", 0.4995, 0.9991, 0.0004], ["Si", 0.6654, 0.329, 0.9997], ["Si", 0.8342, 0.6641, 0.9998], ["Si", 0.8325, 0.1636, 0.0012], ["C", 0.1671, 0.6658, 0.0135], ["C", 0.3325, 0.9982, 0.0133], ["C", 0.1659, 0.165, 0.0116], ["C", 0.3353, 0.4979, 0.0122], ["C", 0.4987, 0.8303, 0.0123], ["C", 0.4997, 0.3298, 0.0134], ["C", 0.6683, 0.6648, 0.0133], ["C", 0.8324, 0.9978, 0.0144], ["C", 0.667, 0.1649, 0.0137], ["C", 0.834, 0.4972, 0.0124], ["C", 0.9983, 0.8317, 0.0134], ["C", 0.0011, 0.3333, 0.0123], ["Si", 0.1667, 0.6664, 0.0534], ["Si", 0.3331, 0.9998, 0.0534], ["Si", 0.1667, 0.1666, 0.0528], ["Si", 0.3336, 0.4993, 0.0529], ["Si", 0.4993, 0.8326, 0.0532], ["Si", 0.4997, 0.3324, 0.0533], ["Si", 0.6672, 0.6663, 0.0535], ["Si", 0.8332, 0.9995, 0.0539], ["Si", 0.6666, 0.1666, 0.0536], ["Si", 0.8336, 0.4994, 0.053], ["Si", 0.9993, 0.833, 0.0535], ["Si", 0.0005, 0.3338, 0.053], ["C", 0.1667, 0.5, 0.0668], ["C", 0.3333, 0.8333, 0.0668], ["C", 0.1667, 1.0, 0.0668], ["C", 0.3333, 0.3333, 0.0668], ["C", 0.5, 0.6667, 0.0668], ["C", 0.5, 0.1667, 0.0668], ["C", 0.6667, 0.5, 0.0668], ["C", 0.8333, 0.8333, 0.0668], ["C", 0.6667, 1.0, 0.0668], ["C", 0.8333, 0.3333, 0.0668], ["C", 0.0, 0.6667, 0.0668], ["C", 0.0, 0.1667, 0.0668], ["Si", 0.1667, 0.5, 0.1071], ["Si", 0.3333, 0.8333, 0.1071], ["Si", 0.1667, 1.0, 0.1071], ["Si", 0.3333, 0.3333, 0.1071], ["Si", 0.5, 0.6667, 0.1071], ["Si", 0.5, 0.1667, 0.1071], ["Si", 0.6667, 0.5, 0.1071], ["Si", 0.8333, 0.8333, 0.1071], ["Si", 0.6667, 1.0, 0.1071], ["Si", 0.8333, 0.3333, 0.1071], ["Si", 0.0, 0.6667, 0.1071], ["Si", 0.0, 0.1667, 0.1071], ["C", 0.1667, 0.6667, 0.1205], ["C", 0.3333, 0.0, 0.1205], ["C", 0.1667, 0.1667, 0.1205], ["C", 0.3333, 0.5, 0.1205], ["C", 0.5, 0.8333, 0.1205], ["C", 0.5, 0.3333, 0.1205], ["C", 0.6667, 0.6667, 0.1205], ["C", 0.8333, 0.0, 0.1205], ["C", 0.6667, 0.1667, 0.1205], ["C", 0.8333, 0.5, 0.1205], ["C", 0.0, 0.8333, 0.1205], ["C", 0.0, 0.3333, 0.1205], ["Si", 0.1667, 0.6667, 0.1607], ["Si", 0.3333, 0.0, 0.1607], ["Si", 0.1667, 0.1667, 0.1607], ["Si", 0.3333, 0.5, 0.1607], ["Si", 0.5, 0.8333, 0.1607], ["Si", 0.5, 0.3333, 0.1607], ["Si", 0.6667, 0.6667, 0.1607], ["Si", 0.8333, 0.0, 0.1607], ["Si", 0.6667, 0.1667, 0.1607], ["Si", 0.8333, 0.5, 0.1607], ["Si", 0.0, 0.8333, 0.1607], ["Si", 0.0, 0.3333, 0.1607], ["C", 1.0, 0.5, 0.174], ["C", 0.1667, 0.8333, 0.174], ["C", 0.0, 0.0, 0.174], ["C", 0.1667, 0.3333, 0.174], ["C", 0.3333, 0.6667, 0.174], ["C", 0.3333, 0.1667, 0.174], ["C", 0.5, 0.5, 0.174], ["C", 0.6667, 0.8333, 0.174], ["C", 0.5, 1.0, 0.174], ["C", 0.6667, 0.3333, 0.174], ["C", 0.8333, 0.6667, 0.174], ["C", 0.8333, 0.1667, 0.174], ["Si", 1.0, 0.5, 0.2142], ["Si", 0.1667, 0.8333, 0.2142], ["Si", 0.0, 0.0, 0.2142], ["Si", 0.1667, 0.3333, 0.2142], ["Si", 0.3333, 0.6667, 0.2142], ["Si", 0.3333, 0.1667, 0.2142], ["Si", 0.5, 0.5, 0.2142], ["Si", 0.6667, 0.8333, 0.2142], ["Si", 0.5, 1.0, 0.2142], ["Si", 0.6667, 0.3333, 0.2142], ["Si", 0.8333, 0.6667, 0.2142], ["Si", 0.8333, 0.1667, 0.2142], ["C", 0.1667, 0.6667, 0.2277], ["C", 0.3333, 0.0, 0.2277], ["C", 0.1667, 0.1667, 0.2277], ["C", 0.3333, 0.5, 0.2277], ["C", 0.5, 0.8333, 0.2277], ["C", 0.5, 0.3333, 0.2277], ["C", 0.6667, 0.6667, 0.2277], ["C", 0.8333, 0.0, 0.2277], ["C", 0.6667, 0.1667, 0.2277], ["C", 0.8333, 0.5, 0.2277], ["C", 0.0, 0.8333, 0.2277], ["C", 0.0, 0.3333, 0.2277], ["H", 0.1667, 0.6667, 0.2504], ["H", 0.3333, 0.0, 0.2504], ["H", 0.1667, 0.1667, 0.2504], ["H", 0.3333, 0.5, 0.2504], ["H", 0.5, 0.8333, 0.2504], ["H", 0.5, 0.3333, 0.2504], ["H", 0.6667, 0.6667, 0.2504], ["H", 0.8333, 0.0, 0.2504], ["H", 0.6667, 0.1667, 0.2504], ["H", 0.8333, 0.5, 0.2504], ["H", 0.0, 0.8333, 0.2504], ["H", 0.0, 0.3333, 0.2504], ["O", 0.0022, 0.0045, 0.6161], ["O", 0.3447, 0.5469, 0.9138], ["O", 0.9901, 0.135, 0.7885], ["Nb", 0.2895, 0.9946, 0.6486], ["O", 0.5145, 0.0963, 0.8069], ["O", 0.7794, 0.7934, 0.7842], ["Dy", 0.5409, 0.8714, 0.6433], ["O", 0.378, 0.3841, 0.6844], ["O", 0.8294, 0.341, 0.8658], ["Nb", 0.1875, 0.4974, 0.937], ["O", 0.6885, 0.1336, 0.9193], ["Nb", 0.0075, 0.2666, 0.8148], ["O", 0.6285, 0.617, 0.9135], ["O", 0.3138, 0.6456, 0.9645], ["Nb", 0.198, 0.8136, 0.7378], ["O", 0.6619, 0.5987, 0.7376], ["O", 0.271, 1.0, 0.7248], ["O", 0.8311, 0.1492, 0.9663], ["O", 0.8257, 0.1818, 0.7129], ["Dy", 0.9992, 0.9487, 0.7706], ["O", 0.6751, 0.5054, 0.6683], ["O", 0.6919, 0.8415, 0.6179], ["O", 0.8491, 0.5417, 0.918], ["O", 0.8348, 0.3335, 0.6628], ["O", 0.0346, 0.3754, 0.9076], ["O", 0.0214, 0.5175, 0.9634], ["Nb", 0.8179, 0.0111, 0.7093], ["O", 0.4131, 0.8008, 0.89], ["Nb", 0.5231, 0.7159, 0.8955], ["O", 0.3512, 0.6862, 0.6199], ["O", 0.3102, 0.7878, 0.8308], ["O", 0.5219, 0.6554, 0.8594], ["O", 0.1339, 0.3202, 0.6188], ["O", 0.4915, 0.5096, 0.6175], ["O", 0.1092, 0.4192, 0.7379], ["O", 0.8356, 0.2789, 0.8106], ["Nb", 0.6209, 0.7095, 0.7617], ["O", 0.1676, 0.345, 0.9629], ["Dy", 0.4663, 0.3469, 0.6458], ["Dy", 0.1758, 0.0779, 0.9301], ["O", 0.123, 0.9657, 0.6668], ["O", 0.5534, 0.3214, 0.9171], ["O", 0.9912, 0.4942, 0.6187], ["O", 0.9699, 0.6264, 0.6679], ["O", 0.146, 0.8243, 0.9661], ["O", 0.6588, 0.3215, 0.9647], ["O", 0.1826, 0.4284, 0.7943], ["O", 0.5585, 0.2955, 0.8511], ["O", 0.8393, 0.6551, 0.9642], ["O", 0.4182, 0.6071, 0.7323], ["Nb", 0.8122, 0.9977, 0.9424], ["O", 0.505, 0.0121, 0.9659], ["O", 0.1161, 0.4643, 0.8484], ["O", 0.2695, 0.212, 0.8911], ["Nb", 0.9774, 0.2696, 0.6457], ["O", 0.2844, 0.2939, 0.7451], ["Dy", 0.1719, 0.6487, 0.6501], ["Nb", 0.6593, 0.4979, 0.936], ["O", 0.3115, 0.8289, 0.7711], ["O", 0.6655, 0.3539, 0.6181], ["O", 0.3378, 0.1601, 0.9641], ["O", 0.9682, 0.0882, 0.917], ["O", 0.8414, 0.6626, 0.6191], ["O", 0.9764, 0.1639, 0.8472], ["O", 0.6969, 0.8468, 0.679], ["Nb", 0.0153, 0.6904, 0.9371], ["O", 0.4572, 0.6011, 0.7858], ["O", 0.6871, 0.8863, 0.7374], ["O", 0.3669, 0.0335, 0.9143], ["O", 0.4053, 0.1483, 0.6721], ["O", 0.3447, 0.8621, 0.6644], ["Nb", 0.6657, 0.2115, 0.8355], ["O", 0.1729, 0.8323, 0.6187], ["O", 0.681, 0.8372, 0.9658], ["O", 0.7, 0.8994, 0.9074], ["Dy", 0.238, 0.1617, 0.7046], ["O", 0.105, 0.4327, 0.6701], ["Nb", 0.011, 0.495, 0.8771], ["Dy", 0.9818, 0.443, 0.7061], ["O", 0.8321, 0.1714, 0.617], ["O", 0.5301, 0.4971, 0.9654], ["Dy", 0.2506, 0.8575, 0.8809], ["Dy", 0.5501, 0.5877, 0.6989], ["Nb", 0.5377, 0.1455, 0.9353], ["O", 0.0689, 0.8499, 0.9135], ["O", 0.2927, 0.0299, 0.8466], ["Dy", 0.3386, 0.5739, 0.8292], ["O", 0.9917, 0.0298, 0.7225], ["O", 0.1422, 0.6431, 0.9148], ["O", 0.4954, 0.0107, 0.6182], ["O", 0.0189, 0.7671, 0.7491], ["Dy", 0.8854, 0.8623, 0.6473], ["Nb", 0.354, 0.2276, 0.8571], ["Nb", 0.8153, 0.4895, 0.6466], ["O", 0.6489, 0.0638, 0.8555], ["Dy", 0.8454, 0.1451, 0.8851], ["O", 0.174, 0.9604, 0.795], ["Nb", 0.3241, 0.9326, 0.807], ["Nb", 0.2734, 0.4514, 0.7563], ["O", 0.1615, 0.672, 0.71], ["O", 0.3269, 0.1502, 0.6179], ["O", 0.0452, 0.6708, 0.8656], ["O", 0.939, 0.1084, 0.6675], ["O", 0.978, 0.991, 0.9647], ["O", 0.3127, 0.3441, 0.8356]]}, "definitions": "The barrier for holes is the channel's valence edge less the insulator's, and that for electrons is the insulator's conduction edge less the channel's. By our own rule, the glass's valence edge passes over one filled level for every 20 anions, which in oxides usually puts it 0.2 to 0.7 eV under the highest, and with nitrogen can put it further. Its conduction edge passes over up to as many empty levels that are spread over fewer than ten atoms.", "run_times": ["r²SCAN and HSE06 on the channel's crystal in our DFT code (8 atoms): 8 s on 16 vCPUs (Intel Xeon).", "melt, quench and vibrations of the glass with PET-MAD, 6 runs (99 atoms): 1,529 to 1,780 s each on 4 vCPUs (AMD EPYC).", "r²SCAN relaxation of the glass in our DFT code, 6 runs (99 atoms): 375 to 943 s each on 16 vCPUs (Intel Xeon).", "levels of the glass in our DFT code, once with HSE06 and twice with dielectric-dependent PBE0, 6 runs (99 atoms): 357 to 596 s each on 16 vCPUs (Intel Xeon).", "melt and quench of the insulator on the channel with PET-MAD, 10 runs (273 atoms): 925 to 1,387 s each on 16 vCPUs (AMD EPYC, Intel Xeon).", "r²SCAN relaxation of the stack in our DFT code, 10 runs (369 atoms): 254 to 592 s each on 16 vCPUs (Intel Xeon)."]}